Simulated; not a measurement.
{"formula": "K2ZrAs2O6", "space_group": "P-3m1", "property": "electric field gradients and quadrupole couplings", "method": {"name": "r²SCAN", "program": "dft", "known_error": "In our tests on 74 crystals, 83 quadrupole couplings of various elements lay typically 10% from the measured ones, and within 25% four times in five, though small ones can be far off."}, "notes": ["The gradients are for atoms at rest. Vzz is the tensor's principal value of largest size. A coupling is the size of eQVzz/h, for the isotope's tabulated quadrupole moment Q (Stone, IAEA, INDC(NDS)-0833, 2021).", "The remaining notes are on the crystal's structure and ground state.", "The gap in r²SCAN is typically 20 to 30% too narrow, by our tests."], "structure": {"cell": {"a": 5.7, "c": 6.926}, "sites": [["K", "2d", "1/3", "2/3", 0.1905], ["Zr", "1a", 0, 0, 0], ["As", "2d", "1/3", "2/3", 0.7113], ["O", "6i", 0.1762, 0.8238, 0.8322]], "relaxed_in": "r²SCAN", "starting_structure": "a calculated one from the Alexandria database"}, "values": {"sites": {"K": {"Vzz_1e21_V_per_m2": 1.85, "asymmetry": 0.0, "isotope": "39K", "quadrupole_coupling_size_MHz": 2.7, "highest_NQR_line_MHz": 1.35}, "Zr": {"Vzz_1e21_V_per_m2": 3.18, "asymmetry": 0.0, "isotope": "91Zr", "quadrupole_coupling_size_MHz": 13.5, "highest_NQR_line_MHz": 4.06}, "As": {"Vzz_1e21_V_per_m2": -25.8, "asymmetry": 0.0, "Vzz_axis": "along c", "isotope": "75As", "quadrupole_coupling_size_MHz": 194, "highest_NQR_line_MHz": 97.1}, "O": {"Vzz_1e21_V_per_m2": 9.71, "asymmetry": 0.12, "isotope": "17O", "quadrupole_coupling_size_MHz": 6.01, "highest_NQR_line_MHz": 1.8}}}, "ground_state": {"method": "r²SCAN", "program": "dft", "energy_above_hull_meV_per_atom": 21, "magnetic_order": "none"}, "notes_on_the_results": {"notes": ["By Löwdin's projections, As's p orbital along the axis of Vzz holds 1.07 electrons, and the two across it 0.61 each on average. These counts move charge from anions to cations, so they compare only between sites with like neighbours, and to about 0.03 electron. In our tests such counts followed large changes of a gradient, but not always those of about 10%.", "The remaining notes are on the crystal's structure and ground state.", "The crystal's relaxation began in space group C2/m with 11 atoms in the primitive cell, and ended within 0.03 Å of the higher symmetry of space group P-3m1."]}, "run_times": {"this_property": ["r²SCAN single point with electric field gradients (11 atoms, 192 k-points): 16 s on 4 vCPUs (Intel Xeon).", "r²SCAN single point (11 atoms, 192 k-points): 30 s on 4 vCPUs (Intel Xeon).", "Together these used 3.1 vCPU-minutes."]}}